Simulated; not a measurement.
{"formula": "CeIn3", "space_group": "Pm-3m", "property": "relaxed structure and ground state", "method": {"name": "PBEsol", "program": "VASP 6.6.1", "in_general": "The crystal is relaxed with density functional theory in VASP, a plane-wave PAW code, using PBEsol, a GGA functional, with spin. DFT starts from a learned potential's guess (PET-MAD or PET-OMat) where that lies near the starting structure, and from the starting structure too where the guess goes far. A few collinear magnetic orders are tried wherever a moment survives, and the relaxation keeps the starting symmetry unless such an order lowers it. All this is at 0 K, for perfectly ordered crystals, without zero-point energy, spin–orbit coupling, a Hubbard U or long-range dispersion forces. VASP gives the energies, forces and stresses, and our own optimiser moves the atoms and the cell, with the stress corrected for the finite cutoff."}, "notes": ["Ce's 4f electrons are in the valence. Functionals often place such levels poorly, and we haven't tested PBEsol on them."], "values": {"volume_Å3_per_atom": 24.71, "density_g_per_cm3": 8.14, "formation_energy_eV_per_atom": -0.428, "band_gap_eV": 0.0, "magnetic_order": "antiferromagnetic", "net_spin_moment_μB_per_formula_unit": 0.0, "largest_atomic_spin_moment_μB": 0.66}, "structure": {"cell": {"a": 4.624}, "sites": [["Ce", "1a", 0, 0, 0], ["In", "3c", 0, 0.5, 0.5]], "relaxed_in": "PBEsol", "starting_structure": "a measured one from the Crystallography Open Database", "before_relaxation": {"space_group": "Pm-3m", "cell": {"a": 4.691}, "sites": [["Ce", "1a", 0, 0, 0], ["In", "3c", 0, 0.5, 0.5]]}}, "measured": ["Measured at an unlisted temperature: a = 4.691 Å (Moshopoulou et al., Acta Crystallographica B, 2006; COD 2100455). The relaxed volume is 4.2% smaller."], "notes_on_the_results": {"notes": ["Relaxed CeIn₃: space group Pm-3m, 4 atoms in the primitive cell, 24.71 Å³ per atom, 8.14 g/cm³", "Neighbours: Ce has 12 In at 3.27 Å [cuboctahedron]. In has 4 Ce at 3.27 Å and 8 In at 3.27 Å [cuboctahedron].", "Formation energy: −0.428 eV per atom, from fcc Ce (space group Fm-3m) and tetragonal In (space group I4/mmm).", "Magnetism: antiferromagnetic, with no net moment. Spins are opposed in 1/3 of the Ce–Ce pairs at 4.62 Å and in 2/3 at 6.54 Å. The spins form alternating (100) layers, 4.6 Å apart. The moments within atomic spheres, whose radii are about 0.4 of each atom's shortest bond and so grow with it, are Ce ±0.66 μB.", "This is the lowest state found from six collinear starts. On the structure relaxed from parallel spins, rougher runs with fewer k-points give the states these energies in meV per Ce, by the share of Ce–Ce pairs that are opposed: parallel, 0; this order (1/3 at 4.62 Å), +1.9; 2/3 at 4.62 Å, +4.1; 5/6 at 4.62 Å, +9.6; all at 4.62 Å, +12.8. With the full k-points, and relaxed only where that promised a gain, this state lies 7.3 meV per Ce below parallel spins. This order promised next to none, so its structure is the one to which the parallel start relaxed. The list leaves out the state without moments, which lies at +22.", "Band gap (PBEsol): none, so it is a metal. The density of states at the Fermi level, averaged over about 0.1 eV, is 1.51 per eV per atom."]}, "run_times": {"this_calculation": ["VASP, PBEsol single point, 7 runs: from 11 s (4 atoms, 256 k-points, light settings) to 4.0 min (8 atoms, 512 k-points, spin-polarised) on 16 vCPUs, summing to 8.6 min.", "VASP, PBEsol single point (16 atoms, 64 k-points, spin-polarised, light settings): 3.4 min on 32 vCPUs (AMD EPYC).", "The learned potential PET-OMat, finite-difference Hessian to precondition DFT's relaxation, 2 runs (4 atoms): 11 s each on 4 vCPUs (AMD EPYC).", "VASP, PBEsol relaxation, 2 runs (4 atoms, spin-polarised, 3 steps): 87 s (256 k-points) and 2.4 min (1,024 k-points) on 16 vCPUs.", "VASP, PBEsol single point with band energies (8 atoms, 512 k-points, bands at 65 k-points, spin-polarised): 8.3 min on 16 vCPUs (AMD EPYC).", "Together these used 7.4 vCPU-hours."]}}